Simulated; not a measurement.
{"formula": "Ba4As2O", "space_group": "Cmce", "property": "band gap", "method": {"name": "HSE06, without phonons or spin–orbit coupling, but for the values that name the coupling", "program": "dft", "known_error": "In our tests on 150 semiconductors to which it gave 1 to 4 eV, HSE06 missed the measured gap by 0.3 eV on average, and was up to about 1 eV too narrow in ionic ones."}, "notes": ["In our tests on 16 gaps under 4 eV, HSE06 with the coupling was 0.2 eV narrower than measured on average, and it can be 1 eV narrower in an ionic crystal.", "Coordinates of k are in the reciprocal axes of the conventional cell."], "values": {"band_gap_eV": 1.38, "gap_type": "direct", "valence_top_at": "zone-boundary point k = (0, 1, 0)", "conduction_bottom_at": "zone-boundary point k = (0, 1, 0)", "least_direct_gap_eV": 1.38, "band_gap_with_spin_orbit_eV": 1.32}, "structure": {"cell": {"a": 7.223, "b": 17.069, "c": 7.389}, "sites": [["Ba", "8e", 0.25, 0.0121, 0.25], ["Ba", "8f", 0, 0.1748, 0.9598], ["As", "8f", 0, 0.1357, 0.5145], ["O", "4a", 0, 0, 0]], "relaxed_in": "r²SCAN+rVV10", "starting_structure": "a calculated one from the Alexandria database"}, "ground_state": {"method": "r²SCAN+rVV10", "program": "dft", "energy_above_hull_meV_per_atom": 0, "band_gap_eV": 1.06, "magnetic_order": "none"}, "notes_on_the_results": {"notes": ["The gap with spin–orbit coupling is HSE06's, less the 0.06 eV that the coupling takes from the gap in r²SCAN on this structure."]}, "run_times": {"this_property": ["HSE06 single point with band energies (14 atoms, 36 k-points, bands at 4 k-points): 28 s on 16 vCPUs (AMD EPYC).", "r²SCAN single point, 2 runs (14 atoms): 11 s (24 k-points) and 21 s (90 k-points) on 4 vCPUs (AMD EPYC).", "r²SCAN single point with band energies (14 atoms, 24 k-points, bands at 48 k-points): 10 s on 16 vCPUs (AMD EPYC).", "r²SCAN single point with band energies (14 atoms, 24 k-points, bands at 4 k-points): 13 s on 4 vCPUs (AMD EPYC).", "r²SCAN+SOC single point with band energies (14 atoms, 24 k-points, with a search for the band edges over many further k-points): 24 s on 16 vCPUs (AMD EPYC).", "Together these used 20 vCPU-minutes.", "Of these, the runs added for a study of the band edges with spin–orbit coupling (methods run: r²SCAN, r²SCAN+SOC) used 12 vCPU-minutes.", "A calculation may also rest on runs that weren't added for it."]}}